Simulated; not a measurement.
{"formula": "TlInP2Se6", "space_group": "P-1", "property": "formation and cohesive energy", "units": {"formation energy": "eV per atom", "cohesive energy": "eV per atom"}, "notes": ["The measured volume is a single paper's, mostly at room temperature, and other papers' can differ from it by 1 or 2%.", "These energies are for 0 K, without zero-point motion, and without spin–orbit coupling unless their method names it.", "The starting structure is a measured one from the Crystallography Open Database, with 20 atoms in the primitive cell.", "A method without structure_from relaxed the crystal itself. Its time sums all of its runs on this crystal, with any search of magnetic orders. A method with structure_from starts from that ground state, whose runs its time leaves out, and so does one with relaxed_again_from, which then relaxes the crystal by its own method. Runs on elements and free atoms, which many crystals share, are mostly left out too. Machines differ, so like runs' times can differ severalfold. K-points are counted before symmetry."], "caution": "Some of these results are doubtful; see the notes after them.", "calculated": {"the local density approximation": [{"method": "LDA", "program": "our DFT code", "notes": ["Its PAW files were made for PBE, and in tests two programs' LDA formation energies typically differed by 0.01 eV per atom, and by 0.02 in oxides."], "values": {"formation energy": -0.243}, "volume_above_measured_percent": -5.3, "vCPU_hours": 0.47, "longest_run": "Our DFT code, LDA single point with band energies (20 atoms, 24 k-points, bands at 88 k-points): 28 s on 16 vCPUs (AMD EPYC)"}], "GGAs": [{"method": "AM05", "program": "VASP 6.6.1", "caution": "Some of these results are doubtful; see the notes after them.", "values": {"formation energy": -0.29}, "volume_above_measured_percent": 17.1}, {"method": "BLYP", "program": "our DFT code", "caution": "Some of these results are doubtful; see the notes after them.", "values": {"formation energy": -0.281}, "volume_above_measured_percent": 47.0, "vCPU_hours": 0.79, "longest_run": "Our DFT code, BLYP relaxation (20 atoms, 18 k-points, 16 steps): 41 s on 16 vCPUs (AMD EPYC)"}, {"method": "PBE", "program": "VASP 6.6.1", "caution": "Some of these results are doubtful; see the notes after them.", "values": {"formation energy": -0.292}, "volume_above_measured_percent": 19.2}, {"method": "PBE", "program": "our DFT code", "caution": "Some of these results are doubtful; see the notes after them.", "values": {"formation energy": -0.294}, "volume_above_measured_percent": 19.1, "vCPU_hours": 0.53, "longest_run": "Our DFT code, PBE single point (20 atoms, 18 k-points, spin-polarised): 26 s on 4 vCPUs (AMD EPYC)"}, {"method": "PBEsol", "program": "our DFT code", "values": {"formation energy": -0.263}, "volume_above_measured_percent": 0.6, "vCPU_hours": 0.77, "longest_run": "Our DFT code, PBEsol single point with band energies (20 atoms, 18 k-points, bands at 105 k-points): 47 s on 16 vCPUs (AMD EPYC)"}, {"method": "PBEsol", "program": "VASP 6.6.1", "values": {"formation energy": -0.259}, "volume_above_measured_percent": 0.7}, {"method": "revPBE", "program": "our DFT code", "caution": "Some of these results are doubtful; see the notes after them.", "values": {"formation energy": -0.285}, "volume_above_measured_percent": 45.8, "vCPU_hours": 0.8, "longest_run": "Our DFT code, revPBE relaxation (20 atoms, 18 k-points, 17 steps): 32 s on 16 vCPUs (AMD EPYC)"}, {"method": "RPBE", "program": "our DFT code", "caution": "Some of these results are doubtful; see the notes after them.", "values": {"formation energy": -0.284}, "volume_above_measured_percent": 44.5, "vCPU_hours": 0.59, "longest_run": "Our DFT code, RPBE relaxation (20 atoms, 18 k-points, 15 steps): 38 s on 16 vCPUs (AMD EPYC)"}], "GGAs with dispersion forces": [{"method": "BEEF-vdW", "program": "VASP 6.6.1", "values": {"formation energy": -0.293}, "volume_above_measured_percent": 17.0}, {"method": "optB86b-vdW", "program": "VASP 6.6.1", "values": {"formation energy": -0.259}, "volume_above_measured_percent": 1.8}, {"method": "optB88-vdW", "program": "VASP 6.6.1", "values": {"formation energy": -0.262}, "volume_above_measured_percent": 4.5}, {"method": "PBE+D3", "program": "our DFT code", "caution": "Some of these results are doubtful; see the notes after them.", "values": {"formation energy": -0.275}, "volume_above_measured_percent": 0.3, "vCPU_hours": 0.51, "longest_run": "Our DFT code, PBE+D3 single point (20 atoms, 18 k-points, spin-polarised): 25 s on 4 vCPUs (AMD EPYC)"}, {"method": "rev-vdW-DF2", "program": "VASP 6.6.1", "values": {"formation energy": -0.257}, "volume_above_measured_percent": 2.2}, {"method": "revPBE+D3", "program": "our DFT code", "caution": "Some of these results are doubtful; see the notes after them.", "values": {"formation energy": -0.284}, "volume_above_measured_percent": 3.0, "vCPU_hours": 0.95, "longest_run": "Our DFT code, revPBE+D3 single point with band energies (20 atoms, 18 k-points, bands at 15 k-points): 49 s on 4 vCPUs (AMD EPYC)"}, {"method": "rVV10", "program": "VASP 6.6.1", "values": {"formation energy": -0.24}, "volume_above_measured_percent": 5.2}, {"method": "vdW-DF-cx", "program": "VASP 6.6.1", "values": {"formation energy": -0.251}, "volume_above_measured_percent": -0.6}, {"method": "vdW-DF2", "program": "VASP 6.6.1", "values": {"formation energy": -0.245}, "volume_above_measured_percent": 17.6}, {"method": "vdW-DF3-opt2", "program": "VASP 6.6.1", "values": {"formation energy": -0.251}, "volume_above_measured_percent": 0.9}], "meta-GGAs": [{"method": "LAK", "program": "VASP 6.6.1", "values": {"formation energy": -0.389}, "volume_above_measured_percent": 12.4}, {"method": "MS2", "program": "VASP 6.6.1", "values": {"formation energy": -0.293}, "volume_above_measured_percent": 8.4}, {"method": "revTPSS", "program": "VASP 6.6.1", "notes": ["In our tests this functional took one or more elements, which it isn't run on, to energies that seem too low by over 0.1 eV per atom. A compound could do the same."], "values": {"formation energy": -0.292}, "volume_above_measured_percent": 6.3}, {"method": "r²SCAN", "program": "our DFT code", "values": {"formation energy": -0.382, "cohesive energy": 3.02}, "volume_above_measured_percent": 8.4, "vCPU_hours": 1.0, "longest_run": "Our DFT code, r²SCAN single point with band energies (20 atoms, 18 k-points, bands at 110 k-points): 59 s on 16 vCPUs (AMD EPYC)"}, {"method": "r²SCAN", "program": "VASP 6.6.1", "values": {"formation energy": -0.38, "cohesive energy": 3.03}, "volume_above_measured_percent": 8.3}, {"method": "r²SCAN", "program": "ABINIT 10.8.3", "values": {"formation energy": -0.378}, "volume_above_measured_percent": 8.3, "notes_on_the_results": {"notes": ["Its formation energy is from hcp Tl (space group P6_3/mmc), fcc In (space group Fm-3m), black P (space group Cmce; measured enthalpies usually start from red P or else from white P, which lies higher) and trigonal Se (space group P3_121)."]}}, {"method": "r²SCAN+D3", "program": "our DFT code", "caution": "Some of these results are doubtful; see the notes after them.", "values": {"formation energy": -0.379}, "volume_above_measured_percent": 2.8, "vCPU_hours": 1.1, "longest_run": "Our DFT code, r²SCAN+D3 single point with band energies (20 atoms, 18 k-points, bands at 90 k-points): 74 s on 16 vCPUs (Intel Xeon)"}, {"method": "r²SCAN+D4", "program": "our DFT code", "values": {"formation energy": -0.385}, "volume_above_measured_percent": 4.3, "vCPU_hours": 0.95, "longest_run": "Our DFT code, r²SCAN+D4 single point with band energies (20 atoms, 18 k-points, bands at 82 k-points): 72 s on 16 vCPUs (Intel Xeon)"}, {"method": "r²SCAN+rVV10", "program": "our DFT code", "values": {"formation energy": -0.37, "cohesive energy": 3.2}, "volume_above_measured_percent": 2.3, "vCPU_hours": 1.0, "longest_run": "Our DFT code, r²SCAN+rVV10 single point with band energies (20 atoms, 18 k-points, bands at 88 k-points): 56 s on 16 vCPUs (Intel Xeon)", "notes_on_the_results": {"notes": ["Its formation energy is from hcp Tl (space group P6_3/mmc), fcc In (space group Fm-3m), black P (space group Cmce; measured enthalpies usually start from red P or else from white P, which lies higher) and trigonal Se (space group P3_121)."]}}, {"method": "SCAN", "program": "VASP 6.6.1", "values": {"formation energy": -0.336}, "volume_above_measured_percent": 6.7}, {"method": "r²SCAN+rVV10, corrected for spin–orbit coupling", "program": "our DFT code", "structure_from": "r²SCAN+rVV10", "spin_orbit_shift_from": {"formation energy": "r²SCAN+rVV10+SOC in our DFT code"}, "values": {"formation energy": -0.354}, "vCPU_hours": 0.21, "longest_run": "Our DFT code, r²SCAN+rVV10+SOC single point with band energies (20 atoms, 18 k-points, bands at 16 k-points): 47 s on 16 vCPUs (Intel Xeon)", "notes_on_the_results": {"notes": ["Its formation energy is from hcp Tl (space group P6_3/mmc), fcc In (space group Fm-3m), black P (space group Cmce; measured enthalpies usually start from red P or else from white P, which lies higher) and trigonal Se (space group P3_121)."]}}, {"method": "r²SCAN, corrected for spin–orbit coupling", "program": "our DFT code", "structure_from": "r²SCAN", "spin_orbit_shift_from": {"formation energy": "r²SCAN+SOC in our DFT code"}, "values": {"formation energy": -0.366}, "vCPU_hours": 0.2, "longest_run": "Our DFT code, r²SCAN+SOC single point with band energies (20 atoms, 12 k-points, bands at 17 k-points): 44 s on 16 vCPUs (Intel Xeon)"}], "hybrid functionals": [{"method": "B3LYP", "program": "our DFT code", "caution": "Some of these results are doubtful; see the notes after them.", "values": {"formation energy": -0.348}, "volume_above_measured_percent": 36.5, "vCPU_hours": 3.8, "longest_run": "Our DFT code, B3LYP relaxation (20 atoms, 18 k-points, 14 steps): 3.6 min on 32 vCPUs (AMD EPYC)"}, {"method": "HSE06", "program": "our DFT code", "caution": "Some of these results are doubtful; see the notes after them.", "values": {"formation energy": -0.359}, "volume_above_measured_percent": 16.2, "vCPU_hours": 3.0, "longest_run": "Our DFT code, HSE06 relaxation (20 atoms, 12 k-points, 2 steps): 93 s on 32 vCPUs (AMD EPYC)"}, {"method": "HSE06", "program": "VASP 6.6.1", "caution": "Some of these results are doubtful; see the notes after them.", "values": {"formation energy": -0.362}, "volume_above_measured_percent": 16.1}, {"method": "HSE06+D3", "program": "our DFT code", "caution": "Some of these results are doubtful; see the notes after them.", "values": {"formation energy": -0.354}, "volume_above_measured_percent": -2.1, "vCPU_hours": 2.6, "longest_run": "Our DFT code, HSE06+D3 relaxation (20 atoms, 18 k-points, 12 steps): 2.5 min on 32 vCPUs (AMD EPYC)"}, {"method": "HSEsol", "program": "our DFT code", "values": {"formation energy": -0.35}, "volume_above_measured_percent": 2.9, "vCPU_hours": 16, "longest_run": "Our DFT code, HSEsol relaxation (20 atoms, 18 k-points, 10 steps): 20 min on 32 vCPUs (AMD EPYC)"}, {"method": "PBE0", "program": "our DFT code", "caution": "Some of these results are doubtful; see the notes after them.", "values": {"formation energy": -0.368}, "volume_above_measured_percent": 15.6, "vCPU_hours": 3.6, "longest_run": "Our DFT code, PBE0 relaxation (20 atoms, 18 k-points, 10 steps): 3.5 min on 32 vCPUs (AMD EPYC)"}, {"method": "r²SCAN0", "program": "our DFT code", "values": {"formation energy": -0.427}, "volume_above_measured_percent": 7.9, "vCPU_hours": 2.7, "longest_run": "Our DFT code, r²SCAN0 relaxation (20 atoms, 18 k-points, 7 steps): 2.4 min on 32 vCPUs (AMD EPYC)"}, {"method": "r²SCANh", "program": "our DFT code", "values": {"formation energy": -0.402}, "volume_above_measured_percent": 8.2, "vCPU_hours": 2.0, "longest_run": "Our DFT code, r²SCANh relaxation (20 atoms, 18 k-points, 6 steps): 83 s on 32 vCPUs (AMD EPYC)"}, {"method": "HSE06, corrected for spin–orbit coupling", "program": "our DFT code", "structure_from": "HSE06", "spin_orbit_shift_from": {"formation energy": "r²SCAN+SOC in our DFT code"}, "caution": "Some of these results are doubtful; see the notes after them.", "values": {"formation energy": -0.343}, "vCPU_hours": 1.1, "longest_run": "Our DFT code, HSE06+SOC single point with band energies (20 atoms, 6 k-points, bands at 2 k-points): 1.8 min on 32 vCPUs (AMD EPYC)"}]}, "without_a_value": [{"methods": ["r²SCAN-L in VASP"], "why": "Our set-up doesn't run it."}, {"methods": ["OFR2 in VASP"], "why": "Our set-up doesn't run it."}], "notes_on_the_results": {"notes_on_several_methods": [{"methods": ["LDA", "AM05", "BLYP", "PBE", "PBEsol", "revPBE", "RPBE", "BEEF-vdW", "optB86b-vdW", "optB88-vdW", "rev-vdW-DF2", "vdW-DF-cx", "vdW-DF2", "vdW-DF3-opt2", "LAK", "MS2", "revTPSS", "r²SCAN in our DFT code", "r²SCAN in VASP 6.6.1", "SCAN", "r²SCAN, corrected for spin–orbit coupling", "B3LYP", "HSE06", "HSEsol", "PBE0", "r²SCAN0", "r²SCANh", "HSE06, corrected for spin–orbit coupling"], "note": "Its formation energy is from hcp Tl (space group P6_3/mmc), tetragonal In (space group I4/mmm), black P (space group Cmce; measured enthalpies usually start from red P or else from white P, which lies higher) and trigonal Se (space group P3_121)."}, {"methods": ["AM05", "BLYP", "PBE", "revPBE", "RPBE", "B3LYP", "HSE06", "PBE0", "HSE06, corrected for spin–orbit coupling"], "note": "Its relaxation moved far from the starting structure, so its bonding may differ from the real crystal's."}, {"methods": ["PBE+D3", "revPBE+D3", "rVV10", "r²SCAN+D3", "r²SCAN+D4", "HSE06+D3"], "note": "Its formation energy is from hcp Tl (space group P6_3/mmc), fcc In (space group Fm-3m, not its usual form), black P (space group Cmce; measured enthalpies usually start from red P or else from white P, which lies higher) and trigonal Se (space group P3_121)."}, {"methods": ["PBE+D3", "revPBE+D3", "r²SCAN+D3", "HSE06+D3"], "note": "D3's coefficients change steeply with this crystal's size, which may have given it a false cell, energy, modulus or magnetic order."}]}}